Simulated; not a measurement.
{"title": "Bi dissolved in Ru₂Al₃", "series": ["Bi in intermetallic compounds, on a host atom's site", "Guests in Ru₂Al₃, on the Al site", "Guests in Ru₂Al₃, on the Ru site"], "method": "Plane-wave PAW DFT in our DFT code, in a neutral periodic cell of the ideal crystal, of fixed size, at 0 K, with no zero-point energy or spin–orbit coupling. The learned potentials PET-MAD-S 1.6 and PET-OMat-S 1.0 proposed starting structures, and give none of the values. r²SCAN relaxed them with quicker settings: a 2×2×2 k-mesh, a smearing of 0.2 eV, coarser grids, larger cores for a host's late metals, and plane waves that fade out around 390 eV. r²SCAN's energies are single points at those structures, on a 5×5×5 mesh (interpolated from a coarser one) with that cutoff at 450 eV and a search for lower electronic and magnetic states, and are extrapolated from a smearing of 0.1 eV to none. PBEsol, RPBE and optB86b-vdW gave single points on the coarse mesh, with spin only where r²SCAN has moments and with those structures stretched to each one's own lattice, and take r²SCAN's correction for the mesh.", "definitions": "A solution energy is that of putting one guest atom in the crystal, and is positive where that costs energy. The guest comes from rhombohedral Bi. A removed host atom goes to a reservoir at either of two limits. Each is where the host meets that pure element (hexagonal close-packed Ru; face-centred cubic Al) or, if that comes first, where the other element's vacancies cost nothing. Each method has its own limits, which are named as in r²SCAN. These are outer bounds, which ignore antisites, the host's other compounds and any that the guest would form. A relaxation volume is by how much the defect would swell the crystal at a fixed shape (which the bulk modulus also assumes), from the cell's pressure. The strain energy is roughly what that swelling would take off the solution energy, and hasn't been taken off. A route's highest saddle includes the making of any vacancy, and so is its activation energy in equilibrium, along its easiest direction. Routes and sites that aren't listed aren't compared, and may be lower.", "known_errors": "These solution energies haven't been checked against measurements. In compounds, activation energies were on average 51% off the measured ones, and 9 of 10 were too high. That misses our mark for the values. In tests, a final mesh 1.6 times as dense moved 9 solution energies by 0.03 eV on average (0.9% of their size, and 0.06 eV at most). Cells of twice the size moved 15 solution energies by 0.05 eV on average (1.4% of their size, and 0.19 eV at most). VASP in our DFT code's place moved 9 solution energies by 0.01 eV on average (0.3% of their size, and 0.03 eV at most).", "doubts": ["Some of these results are doubtful; see the notes after them."], "host": {"name": "Ru₂Al₃", "structure": "Os₂Al₃ type", "space_group": "I4/mmm (139)", "r²SCAN lattice constants, Å": [3.077, 3.077, 14.287], "r²SCAN bulk modulus, GPa": 194, "supercell": "125 sites, at least 13.01 Å from their images", "formation energy, eV per atom": {"r²SCAN": -0.77, "PBEsol": -0.67, "RPBE": -0.67, "optB86b-vdW": -0.67}, "r²SCAN mean Bader charges, e": {"Ru": -2.96, "Al": 1.98}, "r²SCAN chemical potentials, in eV from the pure elements'": {"Ru-rich": {"Ru": 0.0, "Al": -1.28}, "Al-rich": {"Ru": -1.91, "Al": 0.0}}}, "sites": {"on the Ru site": {"solution energy, eV": {"against pure Ru": {"r²SCAN": 4.53, "PBEsol": 4.05, "RPBE": 4.25, "optB86b-vdW": 4.2}, "Ru-rich": {"r²SCAN": 4.53, "PBEsol": 4.05, "RPBE": 4.25, "optB86b-vdW": 4.2}, "Al-rich": {"r²SCAN": 2.61, "PBEsol": 2.37, "RPBE": 2.56, "optB86b-vdW": 2.52}}, "agreement": "r²SCAN, PBEsol, RPBE and optB86b-vdW put its value against pure Ru from 4.05 to 4.53 eV, a spread of 11% of r²SCAN's value.", "in r²SCAN": {"guest's nearest atoms' distances, Å": {"Al": [2.79, 2.79, 2.79, 2.79, 2.86, 2.86, 2.86, 2.86, 3.04], "Ru": [2.86, 3.03, 3.03, 3.03, 3.03]}, "guest's Bader charge, e": -0.91, "guest's Bader volume, Å³": 24.3, "guest's moment, μB": 0.0, "relaxation volume, Å³": 16.0, "those distances in the perfect crystal, Å": {"Al": [2.51, 2.51, 2.51, 2.51, 2.65, 2.65, 2.65, 2.65, 2.86], "Ru": [3.02, 3.08, 3.08, 3.08, 3.08]}, "guest's distance from the site, Å": 0.05, "largest move of a host atom, Å": 0.25, "strain energy of the fixed cell, eV": 0.09, "atoms around the guest (x y z from it, Å)": "Al 1.69 1.69 1.44; Al 1.69 -1.69 1.44; Al -1.69 1.69 1.44; Al -1.69 -1.69 1.44; Al 1.69 -1.69 -1.55; Al -1.70 -1.69 -1.55; Al 1.69 1.70 -1.55; Al -1.70 1.70 -1.55; Ru 0.00 0.00 -2.86; Ru 3.03 0.00 0.08; Ru 0.00 3.03 0.07; Ru 0.00 -3.03 0.08; Ru -3.03 0.00 0.07; Al 0.00 0.00 3.04"}}, "on the Al site": {"solution energy, eV": {"against pure Al": {"r²SCAN": 3.06, "PBEsol": 2.68, "RPBE": 2.93, "optB86b-vdW": 2.85}, "Ru-rich": {"r²SCAN": 1.78, "PBEsol": 1.57, "RPBE": 1.81, "optB86b-vdW": 1.74}, "Al-rich": {"r²SCAN": 3.06, "PBEsol": 2.68, "RPBE": 2.93, "optB86b-vdW": 2.85}}, "agreement": "r²SCAN, PBEsol, RPBE and optB86b-vdW put its value against pure Al from 2.68 to 3.06 eV, a spread of 12% of r²SCAN's value.", "in r²SCAN": {"guest's nearest atoms' distances, Å": {"Ru": [2.69, 2.69, 2.69, 2.69, 2.69, 2.69, 2.69, 2.69], "Al": [2.89, 2.89, 3.16, 3.16, 3.16, 3.16]}, "guest's Bader charge, e": 0.28, "guest's Bader volume, Å³": 17.2, "guest's moment, μB": 0.0, "relaxation volume, Å³": 10.5, "those distances in the perfect crystal, Å": {"Ru": [2.65, 2.65, 2.65, 2.65, 2.65, 2.65, 2.65, 2.65], "Al": [2.77, 2.77, 3.08, 3.08, 3.08, 3.08]}, "guest's distance from the site, Å": 0.0, "largest move of a host atom, Å": 0.12, "strain energy of the fixed cell, eV": 0.04, "atoms around the guest (x y z from it, Å)": "Ru 1.55 1.55 -1.56; Ru -1.55 -1.55 1.56; Ru 1.55 -1.55 1.56; Ru -1.55 1.55 -1.56; Ru 1.55 -1.55 -1.56; Ru -1.55 1.55 1.56; Ru 1.55 1.55 1.56; Ru -1.55 -1.55 -1.56; Al 0.00 0.00 2.89; Al 0.00 0.00 -2.89; Al 3.16 0.00 0.00; Al 0.00 -3.16 0.00; Al 0.00 3.16 0.00; Al -3.16 0.00 0.00", "each Wyckoff site's energy over the lowest, with the quicker settings, eV": [["2a", 0.0], ["4e", 0.28]]}}}, "compared": {"Ru-rich": {"lowest of these sites": {"r²SCAN": "Al site", "PBEsol": "Al site", "RPBE": "Al site", "optB86b-vdW": "Al site"}, "each route's highest saddle over the guest on its lowest site, eV": {"by Ru vacancies": {"r²SCAN": 8.32, "PBEsol": 7.75, "RPBE": 7.35, "optB86b-vdW": 7.55}, "by Al vacancies": {"r²SCAN": 3.06, "PBEsol": 2.98, "RPBE": 2.64, "optB86b-vdW": 2.78}}, "lowest of these routes": {"r²SCAN": "by Al vacancies", "PBEsol": "by Al vacancies", "RPBE": "by Al vacancies", "optB86b-vdW": "by Al vacancies"}}, "Al-rich": {"lowest of these sites": {"r²SCAN": "Ru site", "PBEsol": "Ru site", "RPBE": "Ru site", "optB86b-vdW": "Ru site"}, "each route's highest saddle over the guest on its lowest site, or in a pair with a vacancy where that lies lower, eV": {"by Ru vacancies": {"PBEsol": 3.72, "RPBE": 3.42, "optB86b-vdW": 3.54}, "by Al vacancies": {"r²SCAN": 4.97, "PBEsol": 4.54, "RPBE": 4.32, "optB86b-vdW": 4.34}}, "such a pair's depth under the lowest site, with its vacancy paid for and with no clusters, eV": {"on Ru sites": {"r²SCAN": 0.2, "PBEsol": 0.12, "RPBE": 0.19, "optB86b-vdW": 0.12}}, "lowest of these routes": {"r²SCAN": "by Ru vacancies", "PBEsol": "by Ru vacancies", "RPBE": "by Ru vacancies", "optB86b-vdW": "by Ru vacancies"}}}, "notes_on_the_results": {"doubts": ["The route by Ru vacancies has doubts, which its own record lists.", "The route by Al vacancies has doubts, which its own record lists."]}, "run_times": ["r²SCAN relaxation of the perfect supercell, in our DFT code (125 atoms): 48 s on 16 vCPUs (AMD EPYC).", "r²SCAN single points at the full cutoff, on the fine mesh with a search for lower electronic states, and on the coarse mesh, in our DFT code, 3 runs (125 atoms): 29 to 32 s each on one H100.", "single points in PBEsol, RPBE, optB86b-vdW, in our DFT code, 3 runs (125 atoms): 12 to 13 s each on one H100.", "relaxations of a reference crystal or molecule in each functional, in our DFT code, 8 runs (1 to 6 atoms): 5 to 60 s each on 8 vCPUs (AMD EPYC).", "a search for single sites' forms with the learned potential PET-MAD-S 1.6, which only proposes structures, 2 runs (125 atoms): 81 to 287 s each on 4 vCPUs (AMD EPYC).", "r²SCAN relaxations of one site, in our DFT code, 2 runs (125 atoms): 43 to 146 s each on 8 vCPUs (AMD EPYC 9755)."]}